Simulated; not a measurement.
{"step": "TiCpCl3* → Ti(cyclo[CCHCHCHCH])Cl3* + H*", "abbreviations": {"Cp": "cyclopentadienyl, C5H5"}, "face": "TiSi(210)", "about": "Part of a network of reactions for the thermal atomic layer deposition of TiSi on itself. The slab was cut from the crystal at rev-vdW-DF2's lattice (a = 6.520, b = 3.632, c = 4.994 Å), and is 8.2 Å thick, with its lowest 56% of atoms held and Si outermost. In rev-vdW-DF2 it had the lowest surface energy of 38 endings of 9 low-index faces that aren't polar, each in its smallest cell, at chemical potentials midway between those of the film's equilibria with its two neighbouring solids. In rev-vdW-DF2's tests of this slab with Cl, CO and an adatom, a finer k-mesh than the energies' moved an energy of adsorption by up to 0.005 eV (0.3%), a wider cell (where the site was the same) by 0.006 eV (0.4%), and more held layers by 0.03 eV (1.6%), where the percentages are of those energies' mean size.", "method": "Plane-wave PAW DFT in our DFT code. rev-vdW-DF2 made the structures and vibrations, from starts that learned potentials proposed, and r²SCAN+rVV10, optB88-vdW and RPBE are single points on those structures. optB88-vdW is close kin to rev-vdW-DF2, so their agreement shows little, and RPBE has no dispersion, so it binds large fragments too weakly. A star marks what is adsorbed. Each fragment is alone in its cell on a clean face, where a film that grows is crowded and rough. Energies are electronic, with no zero-point energy unless they say so. The slab is Ti32Si32, with its lowest 36 atoms held, in a cell of 0.97 nm² by 27.5 Å, with a dipole correction. Its k-mesh is 2×2 shifted for structures and 3×3 shifted for energies, which are extrapolated from a Gaussian smearing of 0.2 eV. Each energy had a search for lower electronic states. rev-vdW-DF2's also tested for a magnet, and the other methods have spin only where it found one. Wavenumbers are with the slab held still, so by the reduced mass the stretch of a bond to one of its atoms is too low, by up to about half where that atom is much the lighter. Reactants and products are each at their lowest found, and apart, from runs that aren't among those timed here. For a metal complex that any cycle doses, a whole silane, H2, O2, O3 and N2O, that is only among the forms in which it lands from the gas. Free molecules and solids were relaxed in rev-vdW-DF2 too, in cells and meshes of their own, and each method has one cutoff for them and the slab. Atoms count as bonded within 1.22 times the sum of their covalent radii plus 0.1 Å, and hollows of different stacking aren't told apart.", "search": "The learned potential PET-MAD began 18 scans and 40 guesses with the bonds half made, and refined the lowest, which it also tried at 24 other places. Another learned potential climbed from 32 copies of the lowest tops. DFT tried 2 of the lowest paths, and a lower one may exist. Moves between sites and conformers are taken to be faster than the step. One calculator jumped between all these structures, which is the likely cause of any warning on its trajectory's energy.", "known_errors": ["Against 15 barriers of small molecules on Ru, Rh, Ir and NiAl, derived from measurements (three are those of functionals that match molecular beams, one of them RPBE), the mean absolute error was 0.41 eV (46% of the mean size) in rev-vdW-DF2, 0.50 (55%) in r²SCAN+rVV10, 0.35 (39%) in optB88-vdW and 0.16 (18%) in RPBE. On average rev-vdW-DF2 put the 7 from the gas 0.56 eV (77%) too low, the 5 splittings on the surface 0.29 eV (31%) too low and the 3 recombinations 0.28 eV (22%) too high. In rev-vdW-DF2, 29 differences between them of over 0.2 eV (0.87 on average) were 58% off, and 86% had the right sign. So rev-vdW-DF2 missed our pass mark (0.2 eV and 25%, with differences under 50% off and 85% right in sign). RPBE met it. Trends between faces are barely tested. No measured case had a halogen, a precursor or a large ligand, or was on Mo or a silicide.", "In all 26 whole reactions that were checked against tabulated enthalpies (of metal halides, carbonyls and RuO₄), all four methods put the way from the gaseous precursor to the film too far uphill, by a mean 1.6 to 1.9 eV a molecule (47% to 57% of the mean size). Their spread doesn't show this error, and how it's shared among the steps is unknown.", "A random 162 steps were searched again on PET-MAD alone, about three times as hard and from another seed. In rev-vdW-DF2 its top was over 0.1 eV lower (about 14% of a typical barrier) in 24, and that much higher in 11. Only 10 of the lower ones were converged saddles that lead to the products, and those were at most 0.5 eV lower.", "As a test of the program alone, VASP made r²SCAN+rVV10 single points on the same structures for 1099 steps of smaller fragments without spin. Its barriers differed from our DFT code's by a mean 0.004 eV (0.6% of their mean size), and by at most 0.03."], "outcome": "The top is a saddle that was converged on DFT's forces, with a negative curvature along its mode. DFT relaxations from its two sides gave the structures before and after it. Those could stop at 0.05 eV/Å, so either may be a shelf and no true minimum.", "top_above_the_reactants_eV": {"rev-vdW-DF2": 1.13, "r²SCAN+rVV10": 1.12, "optB88-vdW": 1.18, "RPBE": 1.19, "range": "0.07 eV, 6% of their mean size (0.06 eV without RPBE)"}, "top_above_the_free_molecule_eV": {"rev-vdW-DF2": -0.95, "r²SCAN+rVV10": -0.96, "optB88-vdW": -0.98, "RPBE": 0.91, "range": "1.89 eV, 199% of their mean size (0.03 eV without RPBE)", "signs": "differ, but only by RPBE's"}, "reaction_energy_eV": {"rev-vdW-DF2": -0.32, "r²SCAN+rVV10": -0.22, "optB88-vdW": -0.17, "RPBE": 0.26, "range": "0.58 eV, 239% of their mean size (0.15 eV without RPBE)", "signs": "differ, but only by RPBE's"}, "rates": {"about": "By transition-state theory, at kT/h over the highest in free energy of the top and the two sides, with no tunnelling, diffusion or count of equivalent paths. Where two fragments meet, a constant is per site, and is to be multiplied by both coverages. The adsorbate's atoms vibrate harmonically on a rigid slab, with imaginary modes and those under 50 cm⁻¹ raised to that, which understates the entropy of what is loosely bound.", "°C": [200, 300, 400], "forward": {"rev-vdW-DF2_zero_point_change_to_the_top_eV": -0.18, "rev-vdW-DF2_prefactor_over_the_top_at_300_°C_per_s": "3.8e+12", "log10_rate_constant_per_s": {"rev-vdW-DF2": [2.3, 4.2, 5.5], "r²SCAN+rVV10": [2.5, 4.3, 5.6], "optB88-vdW": [1.8, 3.7, 5.1], "RPBE": [1.7, 3.6, 5.0], "range": [0.8, 0.7, 0.6], "range_without_RPBE": [0.7, 0.6, 0.5]}}, "backward": {"rev-vdW-DF2_zero_point_change_to_the_top_eV": -0.01, "rev-vdW-DF2_prefactor_over_the_top_at_300_°C_per_s": "4.3e+13", "log10_rate_constant_per_s": {"rev-vdW-DF2": [-1.8, 0.9, 2.9], "r²SCAN+rVV10": [-0.6, 2.0, 3.7], "optB88-vdW": [-0.7, 1.8, 3.6], "RPBE": [3.8, 5.5, 6.8], "range": [5.6, 4.6, 3.9], "range_without_RPBE": [1.2, 1.1, 0.8]}}, "from_the_gas": {"about": "Of an ideal gas that is trapped at every collision, and then either leaves or takes this step, on 15 sites a nm².", "collisions_per_site_and_s_at_10_Pa": [5500.0, 5000.0, 4600.0], "log10_chance_per_collision": {"rev-vdW-DF2": [0.0, 0.0, 0.0], "r²SCAN+rVV10": [0.0, 0.0, 0.0], "optB88-vdW": [0.0, 0.0, 0.0], "RPBE": [-14.4, -12.8, -11.6], "range": [14.4, 12.8, 11.6], "range_without_RPBE": [0.0, 0.0, 0.0]}}}, "in_rev-vdW-DF2": {"apart": {"TiCpCl3*": "Ti to 1 Si; Cl to 1 Ti (×3)", "Ti(cyclo[CCHCHCHCH])Cl3*": "Ti to 2 Si and 3 Ti; C to 1 Si and 1 Ti; C to 2 Ti; C to 1 Ti (×3); Cl to 1 Ti (×3)", "H*": "H to 1 Si and 2 Ti"}, "along_the_path": {"before": {"eV_against_the_top_on_the_structures_mesh": -0.76, "parting_C10–H11_Å": 1.09, "bonded": "Ti to 1 Si; Cl to 1 Ti (×2)"}, "top": {"eV_against_the_top_on_the_structures_mesh": 0.0, "parting_C10–H11_Å": 1.63, "bonded": "Ti to 1 Si; C to 1 Ti; H to 1 Si and 2 Ti; Cl to 1 Ti (×2)"}, "after": {"eV_against_the_top_on_the_structures_mesh": -0.02, "parting_C10–H11_Å": 1.9, "bonded": "Ti to 1 Si; C to 1 Ti; H to 1 Si and 2 Ti; Cl to 1 Ti (×2)"}}, "at_the_top": {"bonds_to_the_slab_Å": {"Ti1–Si(s)": [2.62], "C10–Ti(s)": [2.3], "H11–Si(s)": [1.79], "H11–Ti(s)": [1.9, 2.04], "Cl12–Ti(s)": [2.38], "Cl14–Ti(s)": [2.4]}, "own_bonds_Å": {"Ti1–C2": 2.31, "Ti1–C4": 2.4, "C2–C4": 1.42, "Ti1–C6": 2.41, "C4–C6": 1.42, "Ti1–C8": 2.32, "C6–C8": 1.41, "Ti1–C10": 2.21, "C2–C10": 1.44, "C8–C10": 1.44, "Ti1–Cl12": 2.56, "Ti1–Cl13": 2.27, "Ti1–Cl14": 2.51}, "bader_charge_e": -1.23, "bader_charges_e": {"Ti1": 1.69, "C2": -0.14, "C4": -0.11, "C6": -0.11, "C8": -0.14, "C10": -0.47, "Cl12": -0.63, "Cl13": -0.57, "Cl14": -0.63}, "work_function_eV": {"clean": 4.59, "with_it": 4.83}, "d_band_centre_of_the_bonded_atoms_when_clean_eV": 1.02, "largest_move_of_a_slab_atom_Å": 0.23, "wavenumbers_cm-1": "558i 49 54 61 74 119 141 154 161 189 195 198 216 248 254 298 327 360 462 577 650 734 808 826 829 847 898 914 1017 1038 1059 1122 1174 1234 1284 1342 1400 1412 3127 3131 3140 3148", "structure_Å": "Ti1 0.00 0.00 2.38; C2 -0.71 -2.20 2.51; H3 -1.71 -2.46 2.17; C4 -0.37 -1.87 3.84; H5 -1.05 -1.80 4.69; C6 1.02 -1.58 3.88; H7 1.59 -1.25 4.74; C8 1.52 -1.74 2.56; H9 2.55 -1.57 2.27; C10 0.44 -2.05 1.66; H11 0.76 -3.20 0.55; Cl12 -2.54 0.12 2.12; Cl13 -0.33 1.45 4.10; Cl14 2.25 1.11 2.16; Si(s) -0.13 0.77 -0.13; Ti(s) 0.49 -1.73 -0.61; Ti(s) -0.09 -4.76 -0.44; Si(s) 2.29 -3.84 -0.10; Ti(s) -2.42 -0.30 -0.22; Ti(s) 2.53 0.81 -0.21"}}, "doubts": ["Some of these results are doubtful; see the notes after them."], "notes_on_the_results": {"doubts": ["Ti(cyclo[CCHCHCHCH])Cl3* is 0.19 eV higher in rev-vdW-DF2 in the lowest pose found with no bond past the usual limit."]}, "run_times": ["a search for a fragment's poses with the learned potential PET-MAD (78 atoms): 855 s on 16 vCPUs (AMD EPYC).", "a search for a step's saddles with the learned potential PET-MAD (78 atoms): 469 s on 16 vCPUs (Intel Xeon).", "rev-vdW-DF2 search for a saddle and its ends in our DFT code, with the learned potential PET-MAD choosing the steps (78 atoms): 468 s on 16 vCPUs (AMD EPYC).", "rev-vdW-DF2 relaxation of a slab in our DFT code (64 atoms): 52 s on 16 vCPUs (Intel Xeon).", "rev-vdW-DF2 single point on a slab in our DFT code, with a search for lower electronic states, 3 runs (64 to 78 atoms): 33 to 334 s each on 16 vCPUs (AMD EPYC, Intel Xeon).", "r²SCAN+rVV10 single point on a slab in our DFT code, with a search for lower electronic states, 2 runs (64 to 78 atoms): 89 to 193 s each on 16 vCPUs (AMD EPYC, Intel Xeon).", "optB88-vdW single point on a slab in our DFT code, with a search for lower electronic states, 2 runs (64 to 78 atoms): 43 to 56 s each on 16 vCPUs (AMD EPYC, Intel Xeon).", "RPBE single point on a slab in our DFT code, with a search for lower electronic states, 2 runs (64 to 78 atoms): 24 to 33 s each on 16 vCPUs (AMD EPYC).", "searches for saddles and their ends with a learned potential, and not DFT (78 atoms): 25 s on one shared H100.", "rev-vdW-DF2 force constants of an adsorbate by finite differences in our DFT code, 3 runs (78 atoms): 265 to 1,328 s each on 16 vCPUs (AMD EPYC, Intel Xeon)."]}